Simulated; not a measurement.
{"formula": "Rb3Tm2BiTe6", "space_group": "C2/m", "property": "relaxed structure and formation energy", "method": {"name": "r²SCAN+rVV10", "program": "our DFT code"}, "notes": ["A learned potential took the relaxation's first steps, and DFT finished it. No distortion of lower symmetry was looked for, except any that an order of spins or orbitals brings, so the crystal may be unstable against one.", "The hull is built from a list of measured and predicted phases of these elements, in the same method. Most of those were relaxed by a learned potential and then loosely by DFT, which in a few left the potential's cell as it was.", "A label such as Rb1 counts that element's sites, in the structure's order.", "The formation energy is relative to bcc Rb, hcp Tm (taken without spin, though weak 5d moments would lower that metal by about 25 meV per atom in r²SCAN with 4f frozen), rhombohedral Bi and trigonal Te.", "Our list of phases has no other structure of this formula, so none was compared.", "Tm is calculated as trivalent, with its 4f electrons held in the core, so their moment and levels are left out. Its PAW file is pslibrary's, regenerated with an added f projector that was set by agreement with VASP.", "Holding 4f in the core leaves false steps in formation energy from one lanthanide to the next. The energy above the hull mostly cancels these steps. A frozen 4f shell overstates the lanthanides' contraction. In our r²SCAN tests against measured cells, insulators' volumes were typically 2% too large with Pr or Nd and 1 to 2% too small with Dy to Tm, against 0.5% too large with Y, La or Lu. Tm's empty 4f level may really lie below the conduction band, and narrow the gap.", "Without spin–orbit coupling, the gap in r²SCAN+rVV10 of a compound of Pb, Bi or Po can be far wider than the real one, as it is in PbTe and Bi₂Te₃."], "values": {"formation_energy_eV_per_atom": -1.321, "energy_above_hull_meV_per_atom": 1, "band_gap_eV": 2.37, "gap_is_direct": false, "least_direct_gap_eV": 2.64, "density_g_per_cm3": 5.92, "volume_Å3_per_atom": 36.67, "magnetic_order_without_4f_moments": "none", "dimensions_of_bonding": 3, "is_polar": false, "nearest_neighbours_Å": {"Tm–Te": 3.06, "Bi–Te": 3.14, "Rb–Te": 3.57}, "neighbours": {"Rb1": "6 Te (2 at 3.57 and 4 at 3.63 Å) [RbTe₆ octahedron, angles 76 to 104°]", "Rb2": "6 Te (2 at 3.59, 2 at 3.62 and 2 at 3.64 Å) [RbTe₆ octahedron, angles 76 to 105°]", "Tm": "6 Te (4 at 3.06 and 2 at 3.07 Å) [TmTe₆ octahedron, angles 86 to 93°]", "Bi": "6 Te at 3.14 Å [BiTe₆ octahedron, angles 86 to 94°]", "Te1": "2 Tm at 3.06 Å, 1 Bi at 3.14 Å and 3 Rb (1 at 3.57 and 2 at 3.62 Å)", "Te2": "2 Tm at 3.06 and 3.07 Å, 1 Bi at 3.14 Å and 3 Rb (1 at 3.59, 1 at 3.63 and 1 at 3.64 Å)"}, "lowest_mixture_of_other_formulas": [{"formula": "RbTmTe2", "space_group": "P6_3/mmc", "share_of_atoms": 0.667, "formation_energy_eV_per_atom": -1.619, "structure_is_by_analogy": true}, {"formula": "RbBiTe2", "space_group": "R-3m", "share_of_atoms": 0.333, "formation_energy_eV_per_atom": -0.727, "structure_is_by_analogy": true}], "energy_above_that_mixture_meV_per_atom": 1}, "structure": {"cell": {"a": 7.77, "b": 13.456, "c": 8.806, "beta": 107.1}, "sites": [["Rb", "2a", 0, 0, 0], ["Rb", "4g", 0, 0.3364, 0], ["Tm", "4h", 0, 0.1671, 0.5], ["Bi", "2d", 0, 0.5, 0.5], ["Te", "4i", 0.2251, 0, 0.6996], ["Te", "8j", 0.2376, 0.3294, 0.7008]], "relaxed_in": "r²SCAN+rVV10", "before_relaxation": {"source": "a calculated one from the Alexandria database", "space_group": "C2/m", "cell": {"a": 7.865, "b": 13.623, "c": 8.934, "beta": 107.07}, "sites": [["Rb", "2a", 0, 0, 0], ["Rb", "4g", 0, 0.3359, 0], ["Tm", "4h", 0, 0.167, 0.5], ["Bi", "2d", 0, 0.5, 0.5], ["Te", "4i", 0.2243, 0, 0.6975], ["Te", "8j", 0.2369, 0.3293, 0.6984]]}}, "notes_on_the_results": {"notes": ["Through its 6 Te, Tm shares edges with 3 Tm and 3 Bi. Through its 6 Te, Bi shares edges with 6 Tm. That count leaves out Rb.", "No moments survive from a start with parallel spins.", "The band gap is indirect, from a point near k = (0.09, 0.19, 0) to the zone-boundary point k = (0, 1, 0). The least direct gap lies at a point near k = (0.09, 0.33, −0.11). Here k is in the reciprocal axes of the conventional cell.", "A further run with spin–orbit coupling gave no result, since in it the electrons did not reach self-consistency."], "on_the_method": {"known_error": "On compounds with a large volume per atom in our tests, it missed measured formation enthalpies by 0.06 eV per atom and volumes by 1.7% on average. Its competing phases and elements may have used any of our builds. Put on one zero, their energies agreed within 0.13 meV per atom in nine of ten, but about one magnetic run in fifty ended in another state."}}, "run_times": {"relaxation_and_ground_state": ["The learned potential PET-OMat, first guess at the structure, which DFT may not use (12 atoms): 6 s on 4 vCPUs (Intel Xeon).", "Our DFT code, r²SCAN+rVV10 single point (12 atoms, 3×3×3 k-mesh, spin-polarised): 57 s on 4 vCPUs (Intel Xeon).", "Our DFT code, r²SCAN+rVV10 relaxation, 2 runs (12 atoms): 12 s (100 k-points, 2 steps) and 21 s (3×3×3 k-mesh, 6 steps) on 16 vCPUs (Intel Xeon).", "Our DFT code, r²SCAN+rVV10 single point with band energies, 3 runs (12 atoms, 3×3×3 k-mesh): from 10 s (bands at 30 k-points) to 20 s (bands at 48 k-points) on 16 vCPUs (Intel Xeon), summing to 46 s."]}}